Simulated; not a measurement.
{"formula": "HfRhAs", "space_group": "F-43m", "property": "electronic permittivity and Born charges", "method": {"name": "HSE06 perturbation theory, with the ions held, on the structure from r²SCAN", "program": "dft", "known_error": "In our tests of HSE06 on 19 crystals without moments, the electronic permittivity was typically 2% from the measured one, and at worst 35% too low."}, "notes": ["The indices and the reflectance, at normal incidence, hold well below the gap and above the vibrations, and the polarisability is by Clausius and Mossotti's relation.", "The structure's stability wasn't tested in HSE06.", "The values leave out spin–orbit coupling."], "caution": "Some of these results are doubtful; see the notes after them.", "values": {"electronic_permittivity": 14.6, "refractive_index": 3.82, "principal_refractive_indices": [3.816, 3.816, 3.816], "birefringence": 0.0, "reflectance_below_the_gap": 0.342, "electronic_polarisability_Å3_per_formula_unit": 10.8, "electronic_permittivity_tensor": [[14.6, 0, 0], [0, 14.6, 0], [0, 0, 14.6]], "born_charges_e": [{"site": "Hf", "mean": 3.42}, {"site": "Rh", "mean": -4.19}, {"site": "As", "mean": 0.77}]}, "structure": {"cell": {"a": 6.045}, "sites": [["Hf", "4a", 0, 0, 0], ["Rh", "4c", 0.25, 0.25, 0.25], ["As", "4b", 0.5, 0.5, 0.5]], "relaxed_in": "r²SCAN", "starting_structure": "a calculated one from the Alexandria database"}, "ground_state": {"method": "r²SCAN", "program": "dft", "energy_above_hull_meV_per_atom": 0, "magnetic_order": "none"}, "notes_on_the_results": {"notes": ["Where the gap without exact exchange is narrow or closed, as it is here, HSE06's electronic permittivity can be far off.", "The remaining notes are on the crystal's structure and ground state.", "At its size, the gap in r²SCAN is typically 20 to 40% too narrow, by our tests, and can be under half the real one."]}, "run_times": {"this_property": ["HSE06 single point (3 atoms, 5×5×5 k-mesh): 7 s on 16 vCPUs (Intel Xeon).", "HSE06 DFPT permittivity and Born charges with their ground state (3 atoms, 5×5×5 k-mesh, 6×6×6 k-mesh for the field's response in a reduced basis, 10×10×10 k-mesh for the sum of the electric susceptibility, 3×3×3 k-mesh for the exact exchange in that response): 48 s on 16 vCPUs (AMD EPYC).", "Together these used 15 vCPU-minutes."]}}